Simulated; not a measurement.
{"material": "amorphous SiO₂/largely crystalline HfO₂ with an oxide layer of 75% Pm and 25% Lu", "family": "dipole layers between amorphous silica and largely crystalline hafnia", "design": {"dopant": "Pm", "codopant": "Lu", "share": 25}, "added_cations_1e14_per_cm2": {"Lu": 1.81, "Pm": 5.44}, "method": "Learned potentials made this structure. NEP89 quenched the two films, and PET-MAD relaxed them, and then, with every mass set to 25 u, melted the middle of the stack at 5000 K, held it at 3200 K for 4.5 ps, cooled it to 1400 K in 9 ps and then to 100 K, and relaxed it. r²SCAN in our DFT code at 500 eV (PAW, Γ point, dipole correction) then relaxed it for up to 12 steps, towards 0.12 eV/Å. Atoms tagged 0 stayed where the potentials put them, and those tagged 2 moved as one body. The undoped stacks' and crystalline oxides' values were calculated beforehand in our DFT code, with the same PAW files. A threshold shift is the vacuum step of a blank, which is the same stack with a layer of HfO₂, less this stack's. The learned potential is poor for open 4f shells, so it melted La in place of Pm, and only the DFT relaxation tells the two apart. There Pm is trivalent, with its 4f electrons held in the core, so their levels are left out of the gap.", "check_against_measurements": "This method missed its check: for six elements, differences between mean shifts were 0.32 V off, where 0.25 was allowed and predicting no change gives 0.44. That supports a large change's direction, and not its size. The other quantities are unchecked. No measured shift was compared for Lu. No measured shift was compared for Pm.", "limits": "There is no silicon channel, gate metal or fixed charge, and the layer was put at the interface by hand. The potentials have no explicit long-range electrostatics. PET-MAD's energies favour large dipoles more than r²SCAN's do, so it probably exaggerates differences between layers. The slab's free faces can set its gap. The melt's height is fixed by an assumed volume for each oxide, which the added thickness mostly repeats.", "note": "This is one small glass. Its step scatters from glass to glass by 0.6 to 1.2 V, depending on the layer, so only the mean of many is a prediction. A state's shares are as our DFT code divides it among the atoms, and another division would give other shares.", "caution": "Some of these results are doubtful; see the notes after them.", "zero_of_the_shifts": "The blank only adds HfO₂ to HfO₂, which should shift nothing, yet its vacuum step lies 0.26 ± 0.05 V from that of the stack with no layer, for an unknown cause. So the zero of these shifts is unsure by about that much, and those from the blank were mostly more negative than the measured ones.", "threshold_shift_of_all_cells_V": {"mean": -0.465, "standard_error": 0.071, "cells": 128, "mean_from_the_stack_with_no_layer": -0.201}, "r2SCAN": {"vacuum_step_hafnia_less_silica_eV": -1.581, "slab_gap_eV": 4.242, "highest_filled_state_shares": {"Si": 0.03, "O": 0.95, "Hf": 0.0, "Pm": 0.01, "Lu": 0.01}, "lowest_empty_state_shares": {"Si": 0.0, "O": 0.39, "Hf": 0.6, "Pm": 0.0, "Lu": 0.0}, "threshold_shift_V": 0.185, "largest_force_left_eV_per_angstrom": 0.096, "dopants": {"Lu": {"effective_coordination_number": 4.77, "oxygen_bond_angstrom": 2.166, "share_of_its_oxygens_on_Si": 0.64, "share_of_its_oxygens_on_Hf": 0.55}, "Pm": {"effective_coordination_number": 4.91, "oxygen_bond_angstrom": 2.341, "share_of_its_oxygens_on_Si": 0.67, "share_of_its_oxygens_on_Hf": 0.42}}, "Si_O_Si_bridges": 38, "oxygens_on_one_Si": 20, "O_O_bonds": 0}, "structure_from_the_learned_potentials": {"cell_angstrom": [10.5, 10.5, 29.0], "elements": "Si O O Si O O O O O O O O O O Si O O O O Si O Si O Si O O O Si O O Si O Si Si O O O O O Si O O Si Si Si Si Si O O O O O O Si Si O O O Si Si Si Si O O O O O O Si Si O O O O Hf O O Hf Hf O O Hf O O O O O Hf Hf O O Hf Hf O O Hf O O O O O Hf O O O Hf Hf Hf O O Hf O O O Hf O O O O O O O O Hf O Hf Hf Hf Hf O O O O O O O O Hf Hf Hf Hf O O O O Pm O Pm O O Lu O O Pm Pm Pm Pm O O O Lu O O O", "tags": "10011111001101001000000010101101100110010001010000011001001111001111100122122122222111111222112121112121222112121222112211221121211122121222111111111111111111111111", "positions_angstrom": [[5.216, 5.327, 9.719], [6.033, 1.217, 6.113], [3.886, 8.082, 8.429], [10.118, 8.148, 12.371], [2.252, 4.17, 15.168], [2.747, 7.491, 14.901], [10.188, 0.487, 9.586], [4.875, 6.765, 10.435], [4.447, 2.524, 7.839], [1.002, 2.716, 5.076], [3.9, 4.403, 10.035], [6.471, 4.792, 10.562], [8.086, 0.843, 7.799], [1.469, 7.834, 9.539], [3.244, 1.565, 8.369], [6.092, 9.52, 7.645], [1.576, 6.059, 11.424], [9.304, 9.105, 7.848], [6.905, 5.936, 5.841], [1.547, 9.244, 5.68], [5.449, 5.414, 8.092], [9.769, 4.477, 8.309], [0.288, 3.91, 7.208], [2.596, 6.413, 5.803], [8.574, 2.441, 14.425], [10.462, 9.365, 5.401], [7.92, 9.775, 10.035], [6.982, 0.121, 6.815], [10.267, 7.048, 13.549], [6.47, 8.291, 11.777], [2.14, 1.703, 5.691], [9.923, 7.409, 10.953], [4.939, 8.155, 11.234], [4.805, 9.402, 8.616], [7.857, 9.764, 5.747], [9.005, 3.376, 9.161], [7.333, 0.458, 12.316], [8.753, 5.523, 7.618], [1.642, 5.239, 5.205], [3.789, 2.987, 10.843], [5.622, 3.816, 5.94], [9.032, 7.354, 5.784], [8.516, 5.862, 6.054], [9.335, 3.113, 13.16], [4.952, 2.414, 6.289], [0.956, 3.162, 15.167], [9.152, 8.893, 6.212], [4.192, 6.049, 5.783], [2.104, 0.169, 5.139], [2.278, 7.878, 5.098], [9.487, 4.816, 5.193], [2.821, 1.96, 9.863], [0.236, 3.785, 13.771], [5.515, 5.344, 6.456], [2.284, 7.912, 8.18], [3.905, 8.124, 12.478], [2.138, 6.531, 7.358], [2.01, 1.713, 7.327], [8.943, 10.322, 8.851], [4.028, 7.291, 13.95], [0.661, 6.597, 10.255], [7.524, 9.55, 11.613], [3.814, 0.082, 8.207], [1.738, 9.137, 7.283], [0.174, 5.438, 9.29], [8.391, 4.058, 12.307], [4.92, 9.452, 10.239], [4.613, 2.929, 16.726], [9.576, 6.591, 14.97], [0.465, 4.179, 5.618], [3.65, 2.209, 5.341], [9.87, 1.849, 12.277], [7.432, 10.102, 23.858], [2.184, 3.09, 23.875], [9.449, 9.131, 17.142], [2.184, 10.095, 23.863], [4.627, 6.588, 23.924], [4.963, 6.365, 18.42], [6.056, 3.091, 22.384], [9.871, 3.094, 23.921], [7.431, 3.098, 23.851], [0.811, 10.096, 22.391], [9.873, 6.598, 23.915], [0.946, 10.111, 20.324], [0.585, 8.045, 17.902], [8.544, 6.839, 19.535], [1.273, 3.15, 20.159], [2.229, 5.076, 19.81], [7.673, 5.085, 19.736], [2.184, 6.598, 23.874], [4.628, 3.085, 23.919], [0.813, 3.097, 22.4], [1.662, 8.396, 19.516], [8.92, 4.274, 18.436], [10.197, 4.845, 22.106], [5.172, 2.983, 18.645], [2.22, 8.343, 21.911], [2.591, 9.967, 18.414], [6.366, 10.132, 20.297], [8.948, 7.867, 15.737], [7.468, 8.345, 21.906], [4.307, 4.352, 15.421], [10.195, 8.347, 22.1], [3.072, 7.006, 18.856], [2.223, 4.848, 21.918], [8.726, 8.346, 23.488], [3.476, 1.338, 23.496], [7.682, 1.171, 19.71], [6.096, 4.202, 14.65], [7.47, 4.853, 21.902], [2.184, 1.15, 19.694], [4.627, 10.088, 23.922], [1.387, 4.817, 18.072], [9.873, 10.096, 23.914], [8.723, 1.346, 23.485], [7.467, 1.346, 21.9], [5.546, 7.419, 14.436], [1.005, 6.602, 20.334], [10.196, 1.349, 22.101], [4.94, 1.339, 22.1], [8.013, 10.29, 16.107], [9.482, 1.742, 19.204], [4.945, 4.842, 22.109], [3.476, 8.338, 23.497], [6.638, 3.08, 20.19], [7.237, 8.319, 19.77], [8.723, 4.845, 23.488], [0.096, 3.194, 18.348], [6.058, 10.091, 22.389], [6.642, 1.597, 18.04], [5.974, 8.103, 18.14], [1.489, 1.666, 14.942], [2.22, 1.35, 21.912], [4.944, 8.339, 22.106], [10.329, 3.179, 16.326], [7.433, 6.597, 23.867], [4.112, 5.835, 16.666], [0.814, 6.596, 22.397], [6.062, 6.592, 22.394], [3.479, 4.839, 23.502], [2.106, 0.387, 16.491], [6.07, 6.529, 20.246], [3.975, 5.616, 13.536], [1.629, 1.826, 17.852], [3.876, 10.46, 15.866], [9.147, 0.188, 14.194], [0.581, 9.433, 12.5], [7.464, 2.597, 10.608], [0.311, 10.068, 16.082], [8.405, 9.693, 18.814], [1.909, 6.572, 16.678], [4.034, 1.67, 19.498], [8.346, 5.578, 14.706], [7.847, 3.825, 16.198], [6.708, 5.762, 13.008], [5.806, 10.122, 16.84], [1.101, 0.804, 11.261], [2.738, 3.079, 12.078], [5.191, 2.291, 11.026], [0.196, 5.879, 15.816], [2.052, 4.873, 12.934], [8.645, 8.83, 12.611], [6.397, 4.878, 18.096], [4.115, 4.624, 19.351]]}, "structure_after_r2SCAN": {"cell_angstrom": [10.5, 10.5, 29.0], "elements": "Si O O Si O O O O O O O O O O Si O O O O Si O Si O Si O O O Si O O Si O Si Si O O O O O Si O O Si Si Si Si Si O O O O O O Si Si O O O Si Si Si Si O O O O O O Si Si O O O O Hf O O Hf Hf O O Hf O O O O O Hf Hf O O Hf Hf O O Hf O O O O O Hf O O O Hf Hf Hf O O Hf O O O Hf O O O O O O O O Hf O Hf Hf Hf Hf O O O O O O O O Hf Hf Hf Hf O O O O Pm O Pm O O Lu O O Pm Pm Pm Pm O O O Lu O O O", "tags": "10011111001101001000000010101101100110010001010000011001001111001111100122122122222111111222112121112121222112121222112211221121211122121222111111111111111111111111", "positions_angstrom": [[5.386, 5.358, 9.743], [6.033, 1.217, 6.113], [3.886, 8.082, 8.429], [10.336, 8.34, 12.36], [2.697, 4.291, 15.068], [3.233, 7.642, 14.912], [10.335, 0.557, 9.417], [5.122, 6.837, 10.389], [4.447, 2.524, 7.839], [1.002, 2.716, 5.076], [4.077, 4.443, 10.149], [6.642, 4.832, 10.614], [8.086, 0.843, 7.799], [1.474, 7.804, 9.54], [3.244, 1.565, 8.369], [6.092, 9.52, 7.645], [1.664, 5.982, 11.391], [9.304, 9.105, 7.848], [6.905, 5.936, 5.841], [1.547, 9.244, 5.68], [5.449, 5.414, 8.092], [9.769, 4.477, 8.309], [0.288, 3.91, 7.208], [2.596, 6.413, 5.803], [8.982, 2.594, 14.476], [10.462, 9.365, 5.401], [8.107, 9.932, 10.095], [6.982, 0.121, 6.815], [10.655, 7.435, 13.645], [6.72, 8.415, 11.731], [2.14, 1.703, 5.691], [10.027, 7.42, 11.071], [5.193, 8.216, 11.203], [4.805, 9.402, 8.616], [7.857, 9.764, 5.747], [9.022, 3.347, 9.141], [7.587, 0.624, 12.376], [8.753, 5.523, 7.618], [1.642, 5.239, 5.205], [4.018, 2.943, 10.806], [5.622, 3.816, 5.94], [9.032, 7.354, 5.784], [8.516, 5.862, 6.054], [9.669, 3.264, 13.163], [4.952, 2.414, 6.289], [1.383, 3.31, 15.086], [9.152, 8.893, 6.212], [4.192, 6.049, 5.783], [2.104, 0.169, 5.139], [2.278, 7.878, 5.098], [9.487, 4.816, 5.193], [2.908, 2.007, 9.871], [0.628, 3.896, 13.69], [5.515, 5.344, 6.456], [2.284, 7.912, 8.18], [4.201, 8.175, 12.47], [2.138, 6.531, 7.358], [2.01, 1.713, 7.327], [9.026, 10.388, 8.804], [4.462, 7.384, 13.918], [0.697, 6.57, 10.288], [7.737, 9.705, 11.668], [3.814, 0.082, 8.207], [1.738, 9.137, 7.283], [0.133, 5.44, 9.326], [8.661, 4.155, 12.315], [5.019, 9.491, 10.216], [5.024, 3.081, 16.728], [10.008, 6.749, 14.974], [0.465, 4.179, 5.618], [3.65, 2.209, 5.341], [10.106, 1.973, 12.268], [8.043, 10.323, 23.78], [2.795, 3.312, 23.797], [9.892, 9.305, 17.051], [2.795, 10.317, 23.785], [5.238, 6.809, 23.846], [5.504, 6.591, 18.307], [6.667, 3.312, 22.306], [10.482, 3.316, 23.843], [8.042, 3.32, 23.773], [1.422, 10.318, 22.314], [10.484, 6.819, 23.837], [1.521, 10.318, 20.256], [1.126, 8.285, 17.797], [9.075, 7.073, 19.414], [1.843, 3.364, 20.078], [2.797, 5.283, 19.735], [8.223, 5.313, 19.632], [2.794, 6.819, 23.796], [5.238, 3.307, 23.841], [1.424, 3.319, 22.322], [2.205, 8.611, 19.411], [9.455, 4.482, 18.342], [10.807, 5.067, 22.028], [5.713, 3.206, 18.58], [2.831, 8.565, 21.834], [3.146, 10.172, 18.341], [6.92, 10.36, 20.225], [9.313, 7.834, 15.948], [8.079, 8.567, 21.829], [4.749, 4.471, 15.402], [10.806, 8.568, 22.022], [3.629, 7.227, 18.786], [2.834, 5.07, 21.841], [9.337, 8.568, 23.411], [4.087, 1.56, 23.419], [8.237, 1.398, 19.635], [6.564, 4.361, 14.689], [8.081, 5.075, 21.824], [2.739, 1.349, 19.592], [5.238, 10.31, 23.844], [1.942, 4.993, 18.004], [10.484, 10.318, 23.836], [9.334, 1.567, 23.408], [8.078, 1.568, 21.822], [6.005, 7.494, 14.326], [1.579, 6.813, 20.256], [10.806, 1.57, 22.024], [5.551, 1.56, 22.022], [8.393, 10.356, 16.0], [10.034, 1.972, 19.18], [5.556, 5.064, 22.031], [4.086, 8.559, 23.419], [7.201, 3.306, 20.117], [7.763, 8.548, 19.68], [9.334, 5.067, 23.411], [0.636, 3.392, 18.268], [6.668, 10.313, 22.311], [7.187, 1.826, 17.95], [6.462, 8.381, 18.058], [1.921, 1.814, 14.91], [2.831, 1.572, 21.834], [5.554, 8.561, 22.028], [10.78, 3.376, 16.268], [8.044, 6.818, 23.79], [4.594, 5.979, 16.618], [1.425, 6.818, 22.319], [6.673, 6.814, 22.316], [4.09, 5.06, 23.424], [2.55, 0.504, 16.378], [6.623, 6.753, 20.147], [4.425, 5.709, 13.491], [2.092, 1.959, 17.757], [4.36, 10.674, 15.836], [9.478, 0.372, 14.12], [0.77, 9.647, 12.315], [7.643, 2.712, 10.75], [0.689, 10.221, 15.899], [8.946, 9.937, 18.753], [2.371, 6.732, 16.641], [4.588, 1.886, 19.43], [8.826, 5.713, 14.584], [8.396, 4.112, 16.148], [7.064, 5.844, 13.022], [6.279, 10.404, 16.872], [1.15, 0.963, 11.082], [3.077, 3.017, 12.12], [5.413, 2.217, 10.814], [0.686, 6.009, 15.719], [2.521, 4.904, 12.827], [8.869, 9.01, 12.68], [6.951, 5.092, 17.979], [4.689, 4.86, 19.289]]}, "notes_on_the_results": {"known_limit": "Where our DFT code holds a lanthanide's 4f shell in the core, it uses pslibrary's PAW files with an added f projector. That projector was set by agreement with VASP, so a repeat in VASP isn't wholly independent. "}, "run_times": ["melt and quench of 2 cells with the learned potential PET-MAD, 64 runs (164 atoms): 3,929 to 6,379 s each on 4 vCPUs (AMD EPYC).", "r²SCAN relaxation in our DFT code, 128 runs (164 atoms): 197 to 1,053 s each on 16 vCPUs (AMD EPYC, Intel Xeon).", "HSE06 single point in our DFT code, 4 runs (164 atoms): 778 to 956 s each on 16 vCPUs (AMD EPYC, Intel Xeon)."]}